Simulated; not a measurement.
{"formula": "Sc3GaO6", "space_group": "R-3", "property": "point defect", "of": {"defect": "Sc on Ga's site", "site": ["Ga", "3b", 0, 0, 0.5]}, "method": {"name": "r²SCAN supercell at one k-point, searched from several starting structures in PBEsol, corrected for its size, and set against HSE06's band edges", "program": "VASP 6.6.1, with our DFT code for the band edges and the permittivity, and pydefect 0.10.1 for the correction", "known_error": "This sort of defect wasn't checked systematically, but donors' levels deeper than 0.1 eV were 0.4 eV from measured ones on average, and anion vacancies' 0.6 eV; formation energies were 0.5 eV off for Schottky and Frenkel pairs, nearly all in halides, and a like calculation of neutral oxygen vacancies was 0.8 eV off."}, "notes": ["Where Sc has a partly filled d or f shell, its levels are less sure, since r²SCAN misplaces such a shell.", "O₂ is taken as no richer than at 1000 K and 1 bar, and all else is at 0 K.", "An electron that might trap itself beside it wasn't sought. Only the nearest neighbours are listed, so longer bonds may be left out. HSE06 often makes so wide a gap too narrow, by a few tenths of an eV or, in the widest, by over 2 eV, so levels may lie further from one edge or both than is given, and one just inside the true gap may be missed. The edges' error also passes into the formation energies of charged states, and of those with a shallow or localised carrier.", "The remaining notes are on the crystal's structure and ground state.", "The gap in r²SCAN is typically 20 to 30% too narrow, by our tests."], "caution": "Some of these results are doubtful; see the notes after them.", "structure": {"cell": {"a": 8.773, "c": 10.228}, "sites": [["Sc", "18f", 0.0421, 0.2673, 0.2057], ["Ga", "3a", 0, 0, 0], ["Ga", "3b", 0, 0, 0.5], ["O", "18f", 0.0253, 0.2077, 0.4006], ["O", "18f", 0.0272, 0.1867, 0.8791]], "relaxed_in": "r²SCAN", "starting_structure": "a calculated one from the Alexandria database"}, "values": {"host_band_gap_eV": 6.26, "stable_charges": [0], "further_charges_may_be_stable": true, "transition_levels": [], "formation_energy_with_fermi_level_at_valence_band_top_eV": {"0": 0.04}, "formation_energy_with_fermi_level_in_mid_gap_eV": 0.04, "growth_for_these_energies": {"favours_the_defect": "most", "chemical_potentials_from_elements_at_0_K_eV": {"Sc": -4.6, "Ga": -0.17}, "in_equilibrium_with": ["the phases into which the crystal would decompose, in its place", "solid Sc₂O₃ from the Materials Project"]}}, "ground_state": {"method": "r²SCAN", "program": "our DFT code", "energy_above_hull_meV_per_atom": 11, "magnetic_order": "none"}, "notes_on_the_results": {"notes": ["Charges from +2 to −2 were calculated, in a supercell of 80 atoms whose images lie 10.2 Å apart. There, at one mean-value k-point, away from Γ, VASP relaxed 15 defect structures with PBEsol, and then, with r²SCAN, the best at each charge that the defect held. A relaxation stops, often at its first step in the second functional, once it is predicted to gain under 4 meV more in the first or 8 meV in the second, and that gain is counted. One that runs out of steps may have up to 50 meV left. The size correction (after Kumagai and Oba) uses a static permittivity of 12.9 to 14.4 by axis. Of two sites it is on the one that is lowest at a charge of 0, by 0.46 eV in PBEsol. Its other charges were started only there, and on another site its levels may differ.", "Aligned by the mean electrostatic potential, HSE06's valence-band top lies 0.72 eV below r²SCAN's, and its conduction-band bottom 0.58 eV above r²SCAN's, whose gap is 4.96 eV with the supercell's settings. Unless it is said below, a deep level stays put while those edges move, so its depth changes by that edge's shift.", "At a charge of 0, it has 6 O at 2.09 Å, where Ga had 6 O at 2.00 Å. At a charge of −2, it has 6 O at 2.07 to 2.22 Å, where Ga had 6 O at 2.00 Å. At a charge of +1 the defect has the localised hole. It is shared by two O, which close from 2.70 to 2.50 Å and hold 51% and 22% of its orbital.", "These energies put the crystal 11 meV per atom above its competing phases of other formulas, which is within the functional's error, so it is taken as level with them, which narrows the chemical potentials' range or fixes them.", "The following capture's numbers are only for information, and aren't settled, since the energy of one of its two charges isn't. At a charge of +1 the defect can capture an electron from the conduction-band bottom, which frees 5.80 eV. The atoms then move, by 1.9 amu^½ Å in mass-weighted distance, and give 1.08 eV to phonons, so the emission peaks at 4.72 eV. Of that relaxation, 0.31 eV is the correction for the cell's size, mostly for the ions' polarisation beyond it. The motion and its forces are only those within the cell. By the forces that set off that motion, the phonons' mean energy is 58 meV, and so the Huang–Rhys factor is 19. That makes the band 0.59 eV wide at half its height in the cold, and 0.66 eV at 300 K. The two states' parabolas cross 5.1 eV up, which is the classical barrier to capture without light. Any error in HSE06's gap passes into these energies.", "These further numbers aren't settled. With a calculated band mass of 2.1 free-electron masses, a hydrogen-like model would bind the hole at a charge of −1 by roughly 0.6 eV, though it doesn't hold for so tight an orbit.", "At a charge of −2, but for the move of the conduction-band bottom to HSE06's, electrons are bound hardly more deeply than in the perfect crystal, if at all, and may lie on the host. So that charge isn't counted. A hole traps itself beside it by 0.46 eV, and in the perfect crystal by 0.46 eV, so the defect hardly binds it, and the energy and levels at a charge of +1 aren't counted. Whether a charge more negative than 0 is stable isn't known, since that turns on an energy that this method can't give.", "These numbers aren't settled, and are only for information. With the Fermi level at the valence-band top, the formation energy came out at 0.47 eV at a charge of +2, −0.42 eV at +1 and 11.61 eV at −2. A localised carrier's energy is from an orbital of the distorted cell without it, and moves with its band edge from r²SCAN to HSE06. Counted from the valence-band top, the runs put the level (+1/0) at 0.46 eV and the level (0/−2) at 5.79 eV.", "The remaining notes are on the crystal's structure and ground state.", "Learned potentials relaxed some other structures of this formula and put them higher, and DFT didn't calculate them, so one may still be lower."]}, "run_times": {"this_property": ["Our DFT code, r²SCAN single point (20 atoms, 54 k-points): 9 s on 4 vCPUs (Intel Xeon Platinum 8259CL).", "Our DFT code, HSE06 single point with band energies (20 atoms, 3×3×3 k-mesh, bands at 4 k-points): 95 s on 16 vCPUs (Intel Xeon).", "Our DFT code, r²SCAN single point with band energies (20 atoms, 81 k-points, bands at 4 k-points): 8 s on 4 vCPUs (Intel Xeon 6975P-C).", "Our DFT code, r²SCAN DFPT Γ-point phonons, permittivity and Born charges with their ground state (20 atoms, 54 k-points, further k-points of its own for the field's response): 75 s on 4 vCPUs (AMD EPYC 9R45).", "pydefect, finite-size charge corrections, 18 runs: 2 to 3 s each on 4 vCPUs, summing to 39 s.", "Its runs, timed or not, include those on the perfect crystal, and any on an element, but not those behind its hull of competing phases."]}}